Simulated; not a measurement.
{"subject": "A step of wet etching: the Si–O bond of Si(OSiH₃)₂(OH)–OSiH₃, attacked in water by NH₃, with 3 further water molecules", "context": "The cluster is a free molecule that stands for one site of SiO₂, with no lattice to hold it. The etchant is met in ammonia and the SC-1 clean. Clusters and etchants are crossed systematically, so this needn't be a workable etch, and one step's rate isn't a film's etch rate.", "cluster_smiles": "O[Si:1](O[SiH3])(O[SiH3])[O:2][SiH3]", "etchant_smiles": "[NH3:3]", "numbered_atoms": "1 is the centre, 2 leaves it, and 3 or an atom like it attacks. Protons on N, O, S and halogens are free to move, so the names are of the starting forms.", "total_charge": 0, "method": {"search": "A learned potential (OrbMol-v2), with a correction for the solvent that we fitted to DFT, searched at random for the complexes, intermediates and saddles, with protons passing directly or by way of the other molecules. It kept only paths on which the named etchant breaks the named bond, though a water may bind the centre too, and which leave the cluster's other bonds whole. So an attack by another of the molecules, on another bond or on a capping group may be faster. Most of that search ran on a quicker network that we taught to copy the potential, which then refined the lowest. All structures are closed shells, so no path by way of radicals, or of the solid's own electrons and holes, was searched.", "structures_and_vibrations": "B3LYP-D4 in PySCF, in a C-PCM continuum of water with SMD's radii (but at least 2 Å for metals), then converged the lowest candidates, followed each saddle downhill to both its ends by relaxations in short steps, and gave the vibrations, by differences of its forces. Its basis is def2-SVP on H to F, and def2-TZVP on heavier atoms without the main groups' f functions, with diffuse functions on N, chalcogens and halogens. Every structure, vibration and energy here is from DFT or beyond. ", "energies": "Final energies are single points by PySCF, in the def2-TZVPD basis with density fitting, in SMD's continuum of water at 25 °C, with SMD18's radii for Br and I and at least 2 Å for each metal. Elements past Kr have def2's scalar-relativistic core potentials, and there is no other relativity, no spin–orbit coupling and no counterpoise correction. The second continuum is C-PCM, with 1.2 times the van der Waals radii (1.32 Å for H, and at least 2.4 Å for metals) and no surface tensions. The values in a vacuum are on the same structures. There most ions with two or more negative charges don't bind their last electrons, which only the basis holds in. CCSD(T) is a composite estimate of its basis limit in a vacuum, with ωB97M-V's solvation energy added: Hartree–Fock in quadruple zeta, MP2's correlation extrapolated from triple and quadruple zeta (both by PySCF), and Psi4's DLPNO-CCSD(T) less its local MP2 in triple zeta, with its normal cut-offs, but for a tight one on pairs and looser ones on triples. The bases are jun-cc-pV(n+d)Z for H, B to F and Al to Cl, cc-pwCVnZ for the d block, and aug-cc-pwCVnZ less its highest diffuse shell for the heavier p block, with core potentials from Cu on. The d block's outer cores and the heavier p block's d shells are correlated, and other cores are frozen. On 14 small reactions of ours, the local approximation was 0.014 eV (0.6% of their mean size) from canonical CCSD(T) on average, and at most 0.04 eV (3%), and bound every complex a little too weakly.", "charges_and_bond_orders": "Charges, Wiberg's bond orders (both in intrinsic atomic orbitals) and frontier levels are ωB97M-V's in SMD. Atoms are numbered by their lines in that point's own structure, and angles are in degrees.", "free_energies": "A free energy adds to each method's energy the zero-point and thermal terms of a rigid rotor and harmonic oscillator, with Grimme's free-rotor entropy for soft modes, at 1 mol/L. Each state is the lowest arrangement that was found for it, with no symmetry number or entropy of conformers, so values are for one bond. Changes of conformer and of hydrogen bonds, the moves of protons away from an intermediate's centre or within the reactants' and products' complexes, and a metal's uptake of water are all taken to be fast.", "barriers_and_rates": "The barrier is the largest rise in free energy along the path, from the separate reactants, their complex, or any intermediate that is reached before that rise's top. B3LYP-D4, with estimated thermal terms, judges which minima off the path are so reached. But where such a minimum seemed deep enough to raise the barrier, and its way in lay within about 30 kJ/mol of that top, ωB97M-V at 25 °C settles it for all methods. Every method's barrier is along the path that is lowest by ωB97M-V, which needn't be its own lowest. Rates are Eyring's, with no tunnelling or recrossing. The continuum is that of pure water at 25 °C at every temperature, which is a rough stand-in for a hot or concentrated bath, and its own entropy is counted in the energy. Bringing molecules together costs a gas's entropy here, so a barrier from the separate reactants probably grows too fast with temperature, by roughly 15 kJ/mol in 100 K, and these rates give no reliable activation energy."}, "known_errors": "These calculations missed their check against measurements, in every method. On 31 measured rates of molecules in water, ωB97M-V's barriers are 13 kJ/mol (17%) off on average, which is over a hundredfold in rate. It orders 49 of 53 clearly different pairs of molecules' rates rightly, but its differences are about as far off as the measured ones are large. Against 19 etch rates of Si, Ge and their compounds, each taken as one site's barrier, it's 27 kJ/mol (30%) off, and orders only 16 of 21 clear pairs rightly, so it doesn't predict selectivities. Its 22 activation energies are 30 kJ/mol (51%) too low on average. No molecule tested an oxidation, fluoride's attack on Si, or any bond of Si or Ge but Si–O, and nothing tested HfO₂, ZrO₂, a low-k film or any III–V compound but AlN. For Si–O bonds, ωB97M-V's barriers are 13 kJ/mol (19%) too high on average for four methylsiloxanes with H₃O⁺ and OH⁻, but 30 (30%) too low against six etch rates of silica. In our own tests, three new searches in place of the one, with an earlier and less thorough way of following them up, moved 102 barriers by 4 kJ/mol (6%) on average, 13 of them by over 10, and by at most 26. Converging and vibrating the structures again in a triple-zeta basis on every atom moved 21 smaller cases' barriers by 1.2 kJ/mol (1.4%) on average, and by at most 4. The forces leave out the grid's response. Adding it, on a finer grid, moved 34 structures' free energies by 0.3 kJ/mol on average (0.4% of a typical barrier), and by at most 3.", "separate_reactants": {"about": "The zero of every level is the cluster alone at 1 mol/L, and the etchant together with its waters at 1 mol/L, each in the continuum.", "cluster": {"centre": "Si2", "centre's_charge": 1.96, "centre's_neighbours": [{"atoms": "Si2–O7", "group": "O(Si), which leaves", "length_ang": 1.622, "bond_order": 0.72, "charge": -1.02, "hydrogen_bonds_accepted": 0}, {"atoms": "Si2–O1", "group": "OH", "length_ang": 1.63, "bond_order": 0.76, "charge": -0.91, "hydrogen_bonds_accepted": 0, "angle_from_the_leaving_atom": 111}, {"atoms": "Si2–O3", "group": "O(Si)", "length_ang": 1.622, "bond_order": 0.72, "charge": -1.02, "hydrogen_bonds_accepted": 0, "angle_from_the_leaving_atom": 109}, {"atoms": "Si2–O5", "group": "O(Si)", "length_ang": 1.616, "bond_order": 0.73, "charge": -1.02, "hydrogen_bonds_accepted": 0, "angle_from_the_leaving_atom": 110}], "highest_filled_eV": -11.045, "lowest_empty_eV": 0.694}, "etchant_with_its_waters": {"molecules": "NH₃ + 3 H₂O", "highest_filled_eV": -10.594, "imaginary_modes_counted_as_real_per_cm": ["14i"]}}, "mechanism": "associative: the centre takes a new group, and the bond breaks afterwards", "lowest_path_found": [{"point": "the reactants' complex", "molecules": "Si₄H₉O₄⁻ + NH₄⁺ + 3 H₂O", "free_energy_at_25_C_kJ_per_mol": {"ωB97M-V": 11.8, "PBE0-D3(BJ)": 3.4, "r²SCAN-D4": 0.7, "LC-ωPBE-D3(BJ)": 8.2, "ωB97M-V in C-PCM": 16.5}, "energy_without_thermal_terms_by_ωB97M-V_kJ_per_mol": -54.1, "centre": "Si2", "centre's_charge": 1.88, "centre's_neighbours": [{"atoms": "Si2–O7", "group": "O(Si), which leaves", "length_ang": 1.642, "bond_order": 0.69, "charge": -1.02, "hydrogen_bonds_accepted": 0}, {"atoms": "Si2–O1", "group": "O", "length_ang": 1.588, "bond_order": 0.91, "charge": -1.04, "hydrogen_bonds_accepted": 3, "angle_from_the_leaving_atom": 113}, {"atoms": "Si2–O3", "group": "O(Si)", "length_ang": 1.645, "bond_order": 0.69, "charge": -1.02, "hydrogen_bonds_accepted": 0, "angle_from_the_leaving_atom": 106}, {"atoms": "Si2–O5", "group": "O(Si)", "length_ang": 1.641, "bond_order": 0.7, "charge": -1.02, "hydrogen_bonds_accepted": 0, "angle_from_the_leaving_atom": 106}], "imaginary_modes_counted_as_real_per_cm": ["7i"]}, {"point": "saddle 1", "what": "Between the two ends of its descents, Si2–N9 forms.", "unstable_mode_per_cm": "143i", "that_mode_mostly_changes": ["Si2–N9"], "free_energy_at_25_C_kJ_per_mol": {"ωB97M-V": 58.3, "PBE0-D3(BJ)": 61.3, "r²SCAN-D4": 57.6, "LC-ωPBE-D3(BJ)": 61.8, "ωB97M-V in C-PCM": 58.5}, "energy_without_thermal_terms_by_ωB97M-V_kJ_per_mol": -14.6, "centre": "Si2", "centre's_charge": 1.89, "centre's_neighbours": [{"atoms": "Si2–O7", "group": "O(Si), which leaves", "length_ang": 1.633, "bond_order": 0.7, "charge": -1.01, "hydrogen_bonds_accepted": 0}, {"atoms": "Si2–O1", "group": "OH", "length_ang": 1.63, "bond_order": 0.79, "charge": -0.93, "hydrogen_bonds_accepted": 0, "angle_from_the_leaving_atom": 119}, {"atoms": "Si2–O3", "group": "O(Si)", "length_ang": 1.634, "bond_order": 0.7, "charge": -1.01, "hydrogen_bonds_accepted": 0, "angle_from_the_leaving_atom": 116}, {"atoms": "Si2–O5", "group": "O(Si)", "length_ang": 1.689, "bond_order": 0.62, "charge": -1.01, "hydrogen_bonds_accepted": 1, "angle_from_the_leaving_atom": 99}, {"atoms": "Si2–N9", "group": "NH₃", "length_ang": 2.514, "bond_order": 0.18, "charge": -0.81, "hydrogen_bonds_accepted": 0, "angle_from_the_leaving_atom": 83}]}, {"point": "intermediate 1", "what": "an adduct", "molecules": "Si₄H₁₃NO₄ + 3 H₂O", "free_energy_at_25_C_kJ_per_mol": {"ωB97M-V": 44.3, "PBE0-D3(BJ)": 46.4, "r²SCAN-D4": 43.0, "LC-ωPBE-D3(BJ)": 44.5, "ωB97M-V in C-PCM": 50.8}, "energy_without_thermal_terms_by_ωB97M-V_kJ_per_mol": -42.2, "centre": "Si2", "centre's_charge": 1.84, "centre's_neighbours": [{"atoms": "Si2–O7", "group": "O(Si), which leaves", "length_ang": 1.67, "bond_order": 0.67, "charge": -1.02, "hydrogen_bonds_accepted": 0}, {"atoms": "Si2–O1", "group": "OH", "length_ang": 1.652, "bond_order": 0.76, "charge": -0.92, "hydrogen_bonds_accepted": 0, "angle_from_the_leaving_atom": 122}, {"atoms": "Si2–O3", "group": "O(Si)", "length_ang": 1.687, "bond_order": 0.64, "charge": -1.01, "hydrogen_bonds_accepted": 1, "angle_from_the_leaving_atom": 118}, {"atoms": "Si2–O5", "group": "O(Si)", "length_ang": 1.731, "bond_order": 0.56, "charge": -1.02, "hydrogen_bonds_accepted": 0, "angle_from_the_leaving_atom": 93}, {"atoms": "Si2–N9", "group": "NH₃", "length_ang": 2.004, "bond_order": 0.41, "charge": -0.75, "hydrogen_bonds_accepted": 0, "angle_from_the_leaving_atom": 85}]}, {"point": "saddle 2", "what": "Between the two ends of its descents, Si2–O11 forms.", "unstable_mode_per_cm": "74i", "that_mode_mostly_changes": ["Si2–O11"], "free_energy_at_25_C_kJ_per_mol": {"ωB97M-V": 82.0, "PBE0-D3(BJ)": 89.3, "r²SCAN-D4": 82.6, "LC-ωPBE-D3(BJ)": 84.2, "ωB97M-V in C-PCM": 87.6}, "energy_without_thermal_terms_by_ωB97M-V_kJ_per_mol": -7.6, "centre": "Si2", "centre's_charge": 1.82, "centre's_neighbours": [{"atoms": "Si2–O7", "group": "O(Si), which leaves", "length_ang": 1.715, "bond_order": 0.61, "charge": -1.02, "hydrogen_bonds_accepted": 0}, {"atoms": "Si2–O1", "group": "OH", "length_ang": 1.718, "bond_order": 0.64, "charge": -0.88, "hydrogen_bonds_accepted": 1, "angle_from_the_leaving_atom": 91}, {"atoms": "Si2–O3", "group": "O(Si)", "length_ang": 1.689, "bond_order": 0.62, "charge": -1.03, "hydrogen_bonds_accepted": 0, "angle_from_the_leaving_atom": 100}, {"atoms": "Si2–O5", "group": "O(Si)", "length_ang": 1.713, "bond_order": 0.59, "charge": -1.02, "hydrogen_bonds_accepted": 0, "angle_from_the_leaving_atom": 93}, {"atoms": "Si2–N9", "group": "NH₃", "length_ang": 1.957, "bond_order": 0.45, "charge": -0.74, "hydrogen_bonds_accepted": 0, "angle_from_the_leaving_atom": 169}, {"atoms": "Si2–O11", "group": "OH₂", "length_ang": 2.469, "bond_order": 0.15, "charge": -0.76, "hydrogen_bonds_accepted": 0, "angle_from_the_leaving_atom": 85}]}, {"point": "intermediate 2", "what": "an adduct", "molecules": "Si₄H₁₅NO₅ + 2 H₂O", "free_energy_at_25_C_kJ_per_mol": {"ωB97M-V": 76.9, "PBE0-D3(BJ)": 83.7, "r²SCAN-D4": 75.9, "LC-ωPBE-D3(BJ)": 76.8, "ωB97M-V in C-PCM": 83.6}, "energy_without_thermal_terms_by_ωB97M-V_kJ_per_mol": -16.8, "centre": "Si2", "centre's_charge": 1.79, "centre's_neighbours": [{"atoms": "Si2–O7", "group": "O(Si), which leaves", "length_ang": 1.728, "bond_order": 0.58, "charge": -1.02, "hydrogen_bonds_accepted": 0}, {"atoms": "Si2–O1", "group": "OH", "length_ang": 1.742, "bond_order": 0.59, "charge": -0.89, "hydrogen_bonds_accepted": 1, "angle_from_the_leaving_atom": 91}, {"atoms": "Si2–O3", "group": "O(Si)", "length_ang": 1.726, "bond_order": 0.57, "charge": -1.03, "hydrogen_bonds_accepted": 0, "angle_from_the_leaving_atom": 97}, {"atoms": "Si2–O5", "group": "O(Si)", "length_ang": 1.74, "bond_order": 0.56, "charge": -1.03, "hydrogen_bonds_accepted": 0, "angle_from_the_leaving_atom": 94}, {"atoms": "Si2–N9", "group": "NH₃", "length_ang": 1.969, "bond_order": 0.44, "charge": -0.74, "hydrogen_bonds_accepted": 0, "angle_from_the_leaving_atom": 175}, {"atoms": "Si2–O11", "group": "OH₂", "length_ang": 2.014, "bond_order": 0.33, "charge": -0.7, "hydrogen_bonds_accepted": 0, "angle_from_the_leaving_atom": 89}]}, {"point": "saddle 3", "what": "Between the two ends of its descents, H29 moves from O10 to O11 and H30 moves from O11 to O5.", "unstable_mode_per_cm": "467i", "that_mode_mostly_changes": ["O5–H30", "O11–H30"], "free_energy_at_25_C_kJ_per_mol": {"ωB97M-V": 113.2, "PBE0-D3(BJ)": 112.4, "r²SCAN-D4": 100.9, "LC-ωPBE-D3(BJ)": 108.8, "ωB97M-V in C-PCM": 114.2}, "energy_without_thermal_terms_by_ωB97M-V_kJ_per_mol": 24.2, "centre": "Si2", "centre's_charge": 1.78, "centre's_neighbours": [{"atoms": "Si2–O7", "group": "O(Si), which leaves", "length_ang": 1.749, "bond_order": 0.55, "charge": -1.01, "hydrogen_bonds_accepted": 0}, {"atoms": "Si2–O1", "group": "OH", "length_ang": 1.761, "bond_order": 0.57, "charge": -0.87, "hydrogen_bonds_accepted": 1, "angle_from_the_leaving_atom": 93}, {"atoms": "Si2–O3", "group": "O(Si)", "length_ang": 1.749, "bond_order": 0.56, "charge": -1.03, "hydrogen_bonds_accepted": 0, "angle_from_the_leaving_atom": 93}, {"atoms": "Si2–O5", "group": "O(Si)", "length_ang": 1.857, "bond_order": 0.44, "charge": -0.93, "hydrogen_bonds_accepted": 1, "angle_from_the_leaving_atom": 85}, {"atoms": "Si2–N9", "group": "NH₃", "length_ang": 1.984, "bond_order": 0.42, "charge": -0.74, "hydrogen_bonds_accepted": 0, "angle_from_the_leaving_atom": 89}, {"atoms": "Si2–O10", "group": "OH", "length_ang": 1.771, "bond_order": 0.56, "charge": -0.89, "hydrogen_bonds_accepted": 1, "angle_from_the_leaving_atom": 172}], "other_changing_bonds": [{"atoms": "O5–H30", "length_ang": 1.278, "bond_order": 0.35}, {"atoms": "O10–H29", "length_ang": 1.641, "bond_order": 0.14}, {"atoms": "O11–H30", "length_ang": 1.15, "bond_order": 0.48}]}, {"point": "intermediate 3", "what": "an adduct", "molecules": "Si₄H₁₅NO₅ + 2 H₂O", "free_energy_at_25_C_kJ_per_mol": {"ωB97M-V": 93.4, "PBE0-D3(BJ)": 100.3, "r²SCAN-D4": 92.6, "LC-ωPBE-D3(BJ)": 93.1, "ωB97M-V in C-PCM": 97.5}, "energy_without_thermal_terms_by_ωB97M-V_kJ_per_mol": 2.3, "note": "It's the same molecule as intermediate 4, but for its conformer and any protons away from the centre, with a like group named as the one that leaves. So no saddle need be crossed between them.", "centre": "Si2", "centre's_charge": 1.8, "centre's_neighbours": [{"atoms": "Si2–O7", "group": "O(Si), which leaves", "length_ang": 1.726, "bond_order": 0.58, "charge": -1.03, "hydrogen_bonds_accepted": 0}, {"atoms": "Si2–O1", "group": "OH", "length_ang": 1.745, "bond_order": 0.59, "charge": -0.87, "hydrogen_bonds_accepted": 1, "angle_from_the_leaving_atom": 98}, {"atoms": "Si2–O3", "group": "O(Si)", "length_ang": 1.74, "bond_order": 0.55, "charge": -1.01, "hydrogen_bonds_accepted": 0, "angle_from_the_leaving_atom": 94}, {"atoms": "Si2–O5", "group": "OH(Si)", "length_ang": 2.041, "bond_order": 0.3, "charge": -0.84, "hydrogen_bonds_accepted": 0, "angle_from_the_leaving_atom": 171}, {"atoms": "Si2–N9", "group": "NH₃", "length_ang": 1.958, "bond_order": 0.44, "charge": -0.74, "hydrogen_bonds_accepted": 0, "angle_from_the_leaving_atom": 89}, {"atoms": "Si2–O10", "group": "OH", "length_ang": 1.721, "bond_order": 0.63, "charge": -0.94, "hydrogen_bonds_accepted": 0, "angle_from_the_leaving_atom": 99}]}, {"point": "intermediate 4", "what": "an adduct", "molecules": "Si₄H₁₅NO₅ + 2 H₂O", "free_energy_at_25_C_kJ_per_mol": {"ωB97M-V": 94.1, "PBE0-D3(BJ)": 100.8, "r²SCAN-D4": 92.7, "LC-ωPBE-D3(BJ)": 94.1, "ωB97M-V in C-PCM": 97.7}, "energy_without_thermal_terms_by_ωB97M-V_kJ_per_mol": 2.7, "note": "It's the same molecule as intermediate 3, but for its conformer and any protons away from the centre, with a like group named as the one that leaves. So no saddle need be crossed between them.", "centre": "Si2", "centre's_charge": 1.8, "centre's_neighbours": [{"atoms": "Si2–O7", "group": "OH(Si), which leaves", "length_ang": 2.051, "bond_order": 0.3, "charge": -0.84, "hydrogen_bonds_accepted": 0}, {"atoms": "Si2–O1", "group": "OH", "length_ang": 1.722, "bond_order": 0.62, "charge": -0.93, "hydrogen_bonds_accepted": 0, "angle_from_the_leaving_atom": 87}, {"atoms": "Si2–O3", "group": "O(Si)", "length_ang": 1.733, "bond_order": 0.56, "charge": -1.01, "hydrogen_bonds_accepted": 0, "angle_from_the_leaving_atom": 79}, {"atoms": "Si2–O5", "group": "O(Si)", "length_ang": 1.722, "bond_order": 0.58, "charge": -1.02, "hydrogen_bonds_accepted": 0, "angle_from_the_leaving_atom": 171}, {"atoms": "Si2–N9", "group": "NH₃", "length_ang": 1.968, "bond_order": 0.43, "charge": -0.74, "hydrogen_bonds_accepted": 0, "angle_from_the_leaving_atom": 83}, {"atoms": "Si2–O10", "group": "OH", "length_ang": 1.744, "bond_order": 0.59, "charge": -0.88, "hydrogen_bonds_accepted": 1, "angle_from_the_leaving_atom": 89}]}, {"point": "saddle 4", "what": "Between the two ends of its descents, Si2–O7 breaks.", "unstable_mode_per_cm": "64i", "that_mode_mostly_changes": ["Si2–O7"], "free_energy_at_25_C_kJ_per_mol": {"ωB97M-V": 94.5, "PBE0-D3(BJ)": 101.5, "r²SCAN-D4": 93.3, "LC-ωPBE-D3(BJ)": 96.3, "ωB97M-V in C-PCM": 97.4}, "energy_without_thermal_terms_by_ωB97M-V_kJ_per_mol": 5.1, "centre": "Si2", "centre's_charge": 1.82, "centre's_neighbours": [{"atoms": "Si2–O7", "group": "OH(Si), which leaves", "length_ang": 2.331, "bond_order": 0.18, "charge": -0.87, "hydrogen_bonds_accepted": 0}, {"atoms": "Si2–O1", "group": "OH", "length_ang": 1.711, "bond_order": 0.65, "charge": -0.92, "hydrogen_bonds_accepted": 0, "angle_from_the_leaving_atom": 83}, {"atoms": "Si2–O3", "group": "O(Si)", "length_ang": 1.716, "bond_order": 0.58, "charge": -1.01, "hydrogen_bonds_accepted": 0, "angle_from_the_leaving_atom": 77}, {"atoms": "Si2–O5", "group": "O(Si)", "length_ang": 1.698, "bond_order": 0.61, "charge": -1.02, "hydrogen_bonds_accepted": 0, "angle_from_the_leaving_atom": 171}, {"atoms": "Si2–N9", "group": "NH₃", "length_ang": 1.956, "bond_order": 0.44, "charge": -0.75, "hydrogen_bonds_accepted": 0, "angle_from_the_leaving_atom": 80}, {"atoms": "Si2–O10", "group": "OH", "length_ang": 1.732, "bond_order": 0.61, "charge": -0.88, "hydrogen_bonds_accepted": 1, "angle_from_the_leaving_atom": 87}]}, {"point": "the products' complex", "molecules": "Si₃H₁₁NO₄ + SiH₄O + 2 H₂O", "free_energy_at_25_C_kJ_per_mol": {"ωB97M-V": 54.0, "PBE0-D3(BJ)": 54.1, "r²SCAN-D4": 50.5, "LC-ωPBE-D3(BJ)": 53.9, "ωB97M-V in C-PCM": 58.1}, "energy_without_thermal_terms_by_ωB97M-V_kJ_per_mol": -28.9, "centre": "Si2", "centre's_charge": 1.86, "centre's_neighbours": [{"atoms": "Si2–O7", "group": "OH(Si), which leaves", "length_ang": 3.912, "bond_order": 0, "charge": -0.91, "hydrogen_bonds_accepted": 1}, {"atoms": "Si2–O1", "group": "OH", "length_ang": 1.676, "bond_order": 0.71, "charge": -0.91, "hydrogen_bonds_accepted": 0}, {"atoms": "Si2–O3", "group": "O(Si)", "length_ang": 1.671, "bond_order": 0.66, "charge": -1.03, "hydrogen_bonds_accepted": 0}, {"atoms": "Si2–O5", "group": "O(Si)", "length_ang": 1.725, "bond_order": 0.58, "charge": -1.02, "hydrogen_bonds_accepted": 0}, {"atoms": "Si2–N9", "group": "NH₃", "length_ang": 1.989, "bond_order": 0.41, "charge": -0.76, "hydrogen_bonds_accepted": 0}, {"atoms": "Si2–O10", "group": "OH", "length_ang": 1.67, "bond_order": 0.7, "charge": -0.89, "hydrogen_bonds_accepted": 1}]}], "barrier": {"at_25_C_kJ_per_mol": {"ωB97M-V": 113.2, "PBE0-D3(BJ)": 112.4, "r²SCAN-D4": 100.9, "LC-ωPBE-D3(BJ)": 108.8, "ωB97M-V in C-PCM": 114.2}, "range_over_the_methods_kJ_per_mol": 13.3, "that_range_as_percent_of_ωB97M-V's_barrier": 12, "by_ωB97M-V_it_runs": "from the separate reactants to saddle 3", "its_parts_by_ωB97M-V_kJ_per_mol": {"energy_in_a_vacuum": -6.9, "the_continuum": 31.1, "zero_point_energy": 15.4, "thermal_enthalpy": -12.5, "minus_T_times_entropy": 86.1}, "the_same_rise_by_the_structures'_B3LYP-D4_kJ_per_mol": 126.7}, "rates": [{"celsius": 25, "barrier_by_ωB97M-V_kJ_per_mol": 113.2, "log10_of_the_rate_per_second_with_1_mol_per_L_of_etchant": {"ωB97M-V": -7.0, "PBE0-D3(BJ)": -6.9, "r²SCAN-D4": -4.9, "LC-ωPBE-D3(BJ)": -6.3, "ωB97M-V in C-PCM": -7.2}, "log10_of_the_dilute_rate_constant_from_the_separate_reactants_by_ωB97M-V_L_per_mol_s": -7.0}, {"celsius": 80, "barrier_by_ωB97M-V_kJ_per_mol": 127.7, "log10_of_the_rate_per_second_with_1_mol_per_L_of_etchant": {"ωB97M-V": -6.0, "PBE0-D3(BJ)": -5.9, "r²SCAN-D4": -4.2, "LC-ωPBE-D3(BJ)": -5.4, "ωB97M-V in C-PCM": -6.2}}], "another_path": {"mechanism": "associative: the centre takes a new group, and the bond breaks afterwards", "points": ["the reactants' complex", "saddle 1", "intermediate 1", {"point": "saddle 5", "what": "Between the two ends of its descents, Si2–O7 breaks and H13 moves from O1 to O7.", "unstable_mode_per_cm": "119i", "that_mode_mostly_changes": ["Si2–O7", "O7–H13"], "free_energy_at_25_C_kJ_per_mol": {"ωB97M-V": 121.6, "PBE0-D3(BJ)": 118.3, "r²SCAN-D4": 113.9, "LC-ωPBE-D3(BJ)": 121.2, "ωB97M-V in C-PCM": 125.1}, "energy_without_thermal_terms_by_ωB97M-V_kJ_per_mol": 41.6, "centre": "Si2", "centre's_charge": 1.91, "centre's_neighbours": [{"atoms": "Si2–O7", "group": "O(Si), which leaves", "length_ang": 2.654, "bond_order": 0.1, "charge": -1.05, "hydrogen_bonds_accepted": 2}, {"atoms": "Si2–O1", "group": "OH", "length_ang": 1.622, "bond_order": 0.8, "charge": -0.92, "hydrogen_bonds_accepted": 0, "angle_from_the_leaving_atom": 68}, {"atoms": "Si2–O3", "group": "O(Si)", "length_ang": 1.611, "bond_order": 0.76, "charge": -1.0, "hydrogen_bonds_accepted": 0, "angle_from_the_leaving_atom": 80}, {"atoms": "Si2–O5", "group": "O(Si)", "length_ang": 1.61, "bond_order": 0.76, "charge": -1.0, "hydrogen_bonds_accepted": 0, "angle_from_the_leaving_atom": 90}, {"atoms": "Si2–N9", "group": "NH₃", "length_ang": 1.826, "bond_order": 0.55, "charge": -0.8, "hydrogen_bonds_accepted": 0, "angle_from_the_leaving_atom": 163}], "other_changing_bonds": [{"atoms": "O7–H13", "length_ang": 1.713, "bond_order": 0.1}]}, "the products' complex"], "barrier_at_25_C_kJ_per_mol": {"ωB97M-V": 121.6, "PBE0-D3(BJ)": 118.3, "r²SCAN-D4": 113.9, "LC-ωPBE-D3(BJ)": 121.2, "ωB97M-V in C-PCM": 125.1}}, "net_reaction": {"about": "That bond's reaction with the neutral reagent, between separate molecules in the continuum with no explicit water, each at 1 mol/L but for water, which is pure. Against eight measured equilibria, ωB97M-V's net reactions are 28 kJ/mol (109%) too favourable for the four in which HF replaces a borate's OH, and 6 (47%) off on average for the rest.", "smiles": "N + O[Si](O[SiH3])(O[SiH3])O[SiH3] >> N[Si](O)(O[SiH3])O[SiH3] + O[SiH3]", "free_energy_at_25_C_kJ_per_mol": {"ωB97M-V": 49.3, "PBE0-D3(BJ)": 48.5, "r²SCAN-D4": 51.0, "LC-ωPBE-D3(BJ)": 49.7, "CCSD(T)": 52.3, "ωB97M-V in C-PCM": 55.4}, "energy_without_thermal_terms_by_ωB97M-V_kJ_per_mol": 53.3}, "other_saddles_or_held_points": {"about": "These are the structures' own B3LYP-D4 energies, with no thermal terms, above the reactants' complex. None is on the paths above.", "list": [{"between": ["intermediate 4", "an adduct"], "is_a_saddle": true, "energy_kJ_per_mol": 102.1, "changing_bonds_ang": ["O–H 1.34", "O–H 1.11"]}, {"between": ["intermediate 4", "intermediate 2"], "is_a_saddle": true, "energy_kJ_per_mol": 104.5, "changing_bonds_ang": ["O–H 1.49", "O–H 1.49", "O–H 1.18", "O–H 1.04", "O–H 1.24", "O–H 1.04"]}, {"between": ["intermediate 2", "an adduct"], "is_a_saddle": true, "energy_kJ_per_mol": 108.4, "changing_bonds_ang": ["O–H 1.48", "O–H 1.22", "O–H 1.21", "O–H 1.05"]}]}, "starts_in_the_search": 8878, "series": ["Si–OSiH₃, with OH or OSiH₃ on the centre, in which what changes is the number of OSiH₃ groups on the centre", "Si(OSiH₃)₂R–OSiH₃, in which what changes is the group R on the centre", "Si(OH)–OSiH₃, with OSiH₃ or NHSiH₃ on the centre, in which what changes is the number of NHSiH₃ groups on the centre", "M(OSiH₃)₂(OH)–OSiH₃, in which what changes is the element M", "Si(OSiH₃)₂(OH)–OSiH₃ with each etchant"], "structures_ang": {"the separate cluster": ["O -2.136 1.673 -0.412", "Si -0.853 0.694 -0.181", "O -0.679 -0.334 -1.424", "Si -0.400 -1.881 -1.924", "O -1.164 -0.119 1.180", "Si -0.639 -0.753 2.608", "O 0.509 1.562 -0.025", "Si 2.131 1.660 -0.311", "H -2.162 2.243 -1.194", "H -0.120 -2.741 -0.749", "H 0.766 -1.879 -2.837", "H -1.598 -2.378 -2.639", "H -0.802 -2.225 2.562", "H 0.788 -0.408 2.813", "H -1.459 -0.191 3.706", "H 2.403 2.894 -1.083", "H 2.575 0.473 -1.080", "H 2.839 1.712 0.989"], "the reactants' complex": ["O 0.046 0.200 0.440", "Si 0.660 0.877 -0.860", "O 2.304 0.852 -0.856", "Si 3.543 0.365 0.112", "O 0.220 2.448 -1.030", "Si -0.444 3.710 -0.212", "O 0.198 0.128 -2.247", "Si -0.730 -1.120 -2.780", "N 0.359 -2.383 1.053", "O 0.454 1.401 2.795", "O -2.417 -2.940 0.689", "O -2.572 -0.216 0.621", "H 0.689 -2.521 2.013", "H 4.791 0.423 -0.684", "H 3.318 -1.024 0.584", "H 3.664 1.261 1.288", "H 0.575 4.357 0.651", "H -1.574 3.248 0.630", "H -0.937 4.690 -1.208", "H -0.404 -1.353 -4.206", "H -2.170 -0.787 -2.650", "H -0.446 -2.349 -1.998", "H -2.981 0.151 -0.177", "H 0.313 -1.338 0.819", "H -0.603 -2.770 0.947", "H 0.287 0.955 1.919", "H -0.373 1.864 2.994", "H 0.998 -2.860 0.410", "H -2.568 -1.963 0.604", "H -2.602 -3.302 -0.191", "H -1.596 -0.006 0.534"], "saddle 1": ["O 1.528 0.845 -0.379", "Si 0.525 -0.251 0.292", "O -0.109 0.148 1.744", "Si -0.981 -0.485 2.983", "O -0.854 -0.099 -0.670", "Si -1.436 -0.969 -1.943", "O 0.821 -1.839 0.049", "Si 1.851 -3.101 0.247", "N 2.560 -0.399 1.762", "O 0.717 2.241 -2.527", "O -2.534 1.945 0.126", "O -1.624 3.516 -1.932", "H 1.177 1.330 -1.175", "H -1.437 0.634 3.838", "H -2.155 -1.229 2.462", "H -0.137 -1.410 3.778", "H -2.520 -0.170 -2.561", "H -0.370 -1.214 -2.946", "H -1.985 -2.271 -1.493", "H 1.302 -4.242 -0.521", "H 1.949 -3.474 1.679", "H 3.201 -2.764 -0.266", "H 2.609 0.554 2.125", "H 2.503 -1.015 2.577", "H 3.459 -0.581 1.311", "H -0.153 2.688 -2.362", "H 0.570 1.680 -3.304", "H -1.935 1.187 -0.063", "H -2.246 2.282 0.988", "H -2.288 3.469 -2.637", "H -2.008 2.994 -1.183"], "intermediate 1": ["O 0.337 0.924 1.174", "Si 0.436 -0.440 0.247", "O -0.796 -0.794 -0.848", "Si -1.889 -2.043 -0.771", "O -0.246 -1.454 1.474", "Si -0.878 -1.252 2.962", "O 1.835 -1.348 0.154", "Si 2.319 -2.672 1.011", "N 1.247 0.621 -1.247", "O 0.964 3.433 0.331", "O -2.069 1.408 -2.063", "O -0.503 3.650 -1.962", "H 0.612 1.809 0.831", "H -2.601 -2.028 -2.072", "H -1.207 -3.347 -0.610", "H -2.883 -1.850 0.310", "H -2.048 -0.333 2.954", "H -1.334 -2.579 3.449", "H 0.121 -0.722 3.927", "H 3.684 -3.001 0.528", "H 1.440 -3.841 0.768", "H 2.391 -2.400 2.467", "H 0.667 1.399 -1.573", "H 2.153 1.020 -0.983", "H 1.419 0.017 -2.055", "H 0.485 3.553 -0.528", "H 1.901 3.556 0.118", "H -1.610 0.647 -1.644", "H -2.866 1.541 -1.528", "H -0.003 3.677 -2.791", "H -1.077 2.846 -2.030"], "saddle 2": ["O -0.912 0.073 1.473", "Si -0.151 -0.341 -0.010", "O -1.196 -1.502 -0.651", "Si -1.349 -3.112 -0.412", "O 0.903 -0.109 -1.341", "Si 0.926 -0.620 -2.891", "O 0.961 -1.356 0.811", "Si 2.477 -1.858 0.468", "N -1.246 1.103 -0.750", "O -2.192 2.311 2.264", "O 1.305 1.512 0.726", "O -0.158 3.783 1.199", "H -0.924 3.358 1.661", "H -1.649 -3.427 1.009", "H -0.123 -3.853 -0.805", "H -2.477 -3.589 -1.252", "H 2.182 -0.140 -3.517", "H -0.228 -0.059 -3.648", "H 0.871 -2.099 -3.004", "H 2.563 -2.591 -0.822", "H 2.893 -2.788 1.550", "H 3.449 -0.734 0.425", "H 0.215 4.409 1.838", "H -1.406 0.984 -1.754", "H -0.816 2.024 -0.628", "H -1.750 1.452 2.034", "H -2.264 2.313 3.230", "H -2.168 1.145 -0.307", "H 0.848 2.370 0.913", "H 1.883 1.690 -0.030", "H -0.469 -0.350 2.221"], "intermediate 2": ["O -0.934 0.138 1.427", "Si -0.031 -0.157 -0.034", "O -1.079 -1.358 -0.700", "Si -1.277 -2.932 -0.329", "O 0.982 -0.047 -1.445", "Si 0.887 -0.729 -2.922", "O 1.029 -1.244 0.790", "Si 2.528 -1.791 0.462", "N -1.202 1.204 -0.842", "O -2.315 2.289 2.191", "O 1.129 1.376 0.564", "O -0.030 3.561 1.481", "H -0.894 3.221 1.832", "H -1.616 -3.135 1.105", "H -0.077 -3.754 -0.633", "H -2.404 -3.455 -1.147", "H 2.080 -0.301 -3.698", "H -0.328 -0.269 -3.653", "H 0.866 -2.213 -2.894", "H 2.606 -2.560 -0.808", "H 2.928 -2.703 1.566", "H 3.529 -0.693 0.390", "H 0.423 3.956 2.241", "H -1.378 0.998 -1.828", "H -0.825 2.155 -0.805", "H -1.853 1.435 1.964", "H -2.517 2.233 3.137", "H -2.116 1.230 -0.382", "H 0.706 2.206 0.946", "H 1.718 1.660 -0.153", "H -0.534 -0.321 2.178"], "saddle 3": ["O 0.871 -0.887 -0.819", "Si -0.303 -0.148 0.267", "O -0.192 -1.394 1.490", "Si 0.538 -2.848 1.510", "O -0.562 1.296 -0.871", "Si 0.287 2.717 -0.780", "O 0.900 0.856 1.043", "Si 1.666 0.833 2.476", "N -1.695 0.709 1.391", "O -1.639 -0.940 -0.583", "O -1.681 0.348 -2.773", "O 0.600 -0.740 -3.466", "H 1.773 -0.625 -0.591", "H 2.011 -2.775 1.321", "H -0.009 -3.759 0.465", "H 0.284 -3.474 2.835", "H 0.020 3.458 0.473", "H 1.743 2.559 -0.996", "H -0.241 3.535 -1.907", "H 2.550 -0.351 2.640", "H 0.716 0.857 3.622", "H 2.515 2.051 2.562", "H -0.897 -0.062 -3.257", "H -2.516 0.958 0.834", "H -1.381 1.563 1.858", "H -2.012 0.067 2.122", "H -1.616 -1.902 -0.503", "H 0.578 -1.638 -3.830", "H -1.915 -0.370 -2.097", "H -1.148 0.956 -1.955", "H 0.755 -0.850 -2.481"], "intermediate 3": ["O 0.957 -0.072 -1.052", "Si 0.245 0.288 0.501", "O -0.204 -1.365 0.805", "Si 0.484 -2.592 1.628", "O -1.610 0.228 -0.348", "Si -2.430 -1.229 -0.546", "O 1.691 0.210 1.440", "Si 3.263 0.328 1.030", "N -0.726 0.796 2.123", "O 0.239 1.974 0.153", "O -2.075 1.991 -2.208", "O 0.295 1.262 -3.285", "H 1.041 -1.020 -1.222", "H 1.839 -2.928 1.117", "H -0.386 -3.785 1.464", "H 0.593 -2.293 3.081", "H -1.669 -2.231 -1.319", "H -2.904 -1.756 0.748", "H -3.620 -0.849 -1.353", "H 3.550 1.555 0.238", "H 3.738 -0.842 0.245", "H 4.063 0.390 2.282", "H -1.231 1.816 -2.704", "H -1.723 0.946 1.952", "H -0.354 1.669 2.506", "H -0.651 0.090 2.860", "H 0.638 2.190 -0.699", "H 0.213 0.635 -4.020", "H -1.818 0.971 -1.005", "H -2.014 2.913 -1.912", "H 0.566 0.714 -2.497"], "intermediate 4": ["O -1.299 0.029 1.265", "Si -0.072 0.466 0.139", "O 0.924 0.657 -1.267", "Si 1.971 1.797 -1.779", "O 0.352 1.999 0.799", "Si -0.020 2.733 2.203", "O -0.619 -1.192 -0.939", "Si 0.222 -1.650 -2.322", "N -1.536 1.319 -0.861", "O 1.106 -0.505 0.982", "O -1.659 -3.149 0.435", "O 0.548 -2.929 1.968", "H -0.991 -0.578 1.950", "H 2.547 1.328 -3.066", "H 3.087 2.014 -0.822", "H 1.299 3.102 -2.020", "H 0.292 1.890 3.388", "H 0.783 3.980 2.300", "H -1.458 3.111 2.277", "H -0.366 -2.971 -2.670", "H -0.043 -0.720 -3.436", "H 1.667 -1.847 -2.088", "H -2.455 -2.892 0.925", "H 0.793 -2.021 1.634", "H -2.237 1.711 -0.226", "H -1.203 2.087 -1.449", "H 1.966 -0.523 0.542", "H -2.028 0.664 -1.474", "H -0.925 -3.157 1.107", "H 0.454 -2.836 2.927", "H -1.099 -1.918 -0.421"], "saddle 4": ["O -1.295 0.051 1.251", "Si -0.053 0.572 0.196", "O 0.900 0.710 -1.224", "Si 1.962 1.797 -1.812", "O 0.366 2.066 0.884", "Si -0.006 2.806 2.290", "O -0.715 -1.275 -1.064", "Si 0.214 -1.736 -2.367", "N -1.519 1.364 -0.828", "O 1.086 -0.480 0.966", "O -1.658 -3.243 0.447", "O 0.543 -2.904 1.983", "H -1.002 -0.596 1.905", "H 2.483 1.274 -3.100", "H 3.111 2.008 -0.891", "H 1.319 3.114 -2.066", "H 0.303 1.952 3.467", "H 0.803 4.048 2.384", "H -1.444 3.181 2.353", "H -0.300 -3.061 -2.806", "H 0.038 -0.775 -3.476", "H 1.646 -1.896 -2.029", "H -2.460 -2.994 0.931", "H 0.778 -1.998 1.641", "H -2.267 1.708 -0.219", "H -1.211 2.150 -1.405", "H 1.934 -0.525 0.503", "H -1.937 0.673 -1.455", "H -0.923 -3.193 1.113", "H 0.441 -2.799 2.940", "H -1.136 -1.998 -0.513"], "the products' complex": ["O 3.054 0.223 0.147", "Si 1.505 -0.351 -0.134", "O 1.242 -2.000 -0.061", "Si 0.764 -2.955 1.195", "O 0.898 -0.086 1.459", "Si 0.978 0.723 2.862", "O -1.924 1.455 0.399", "Si -2.711 0.221 1.177", "N 2.175 -0.681 -1.978", "O 0.369 0.620 -0.879", "O -2.794 2.264 -1.984", "O -0.805 0.920 -3.294", "H 3.240 0.513 1.051", "H 1.681 -2.840 2.355", "H 0.811 -4.352 0.696", "H -0.621 -2.660 1.632", "H 0.164 1.966 2.831", "H 0.488 -0.136 3.968", "H 2.390 1.110 3.153", "H -2.132 0.118 2.534", "H -4.164 0.514 1.273", "H -2.530 -1.065 0.458", "H -3.658 1.900 -2.234", "H -0.283 0.783 -2.462", "H 1.460 -1.115 -2.568", "H 2.467 0.181 -2.447", "H -0.345 0.966 -0.298", "H 2.983 -1.309 -1.979", "H -2.135 1.796 -2.558", "H -0.256 1.497 -3.846", "H -2.311 1.778 -0.467"], "saddle 5": ["O -1.210 0.365 1.110", "Si -0.864 -0.718 -0.048", "O -0.010 -0.293 -1.346", "Si 1.553 -0.136 -1.878", "O -0.506 -2.204 0.458", "Si -0.291 -3.273 1.699", "O 1.313 0.231 1.137", "Si 2.553 -0.519 1.829", "N -2.522 -0.874 -0.797", "O -3.007 1.722 -1.681", "O 1.105 2.782 0.615", "O -0.680 3.124 -1.413", "H -0.324 0.563 1.519", "H 1.488 -0.348 -3.345", "H 2.080 1.217 -1.617", "H 2.424 -1.173 -1.284", "H -1.563 -4.002 1.916", "H 0.084 -2.546 2.933", "H 0.774 -4.223 1.312", "H 2.587 -1.984 1.526", "H 3.878 0.020 1.383", "H 2.553 -0.415 3.324", "H -2.819 0.072 -1.160", "H -2.549 -1.530 -1.588", "H -3.239 -1.183 -0.129", "H -2.165 2.229 -1.544", "H -3.673 2.192 -1.157", "H 1.963 3.125 0.324", "H 1.262 1.801 0.808", "H -0.167 3.011 -2.228", "H -0.029 2.968 -0.678"]}, "run_times": ["search by a learned potential (OrbMol-v2) plus a model of solvation (31 atoms): 987 s on 32 vCPUs (AMD EPYC).", "convergence of saddles, with the descents to their ends, by B3LYP-D4 in C-PCM water, in PySCF, 8 runs (31 atoms): 490 to 1,074 s each on 16 vCPUs (AMD EPYC, Intel Xeon).", "relaxation of the lowest candidates by B3LYP-D4 in C-PCM water, in PySCF, 6 runs (31 atoms): 372 to 653 s each on 16 vCPUs (AMD EPYC, Intel Xeon).", "vibrations by B3LYP-D4 in C-PCM water, in PySCF, 11 runs (31 atoms): 522 to 1,064 s each on 32 vCPUs (AMD EPYC, Intel Xeon).", "def2-TZVPD single points in PySCF, in four functionals in SMD water, and in ωB97M-V also in C-PCM and a vacuum, 14 runs (31 atoms): 501 to 892 s each on 8 vCPUs (AMD EPYC, Intel Xeon).", "search by a learned potential (OrbMol-v2) plus a model of solvation, 3 runs (13 to 18 atoms): 160 to 248 s each on 16 vCPUs (AMD EPYC).", "relaxation of the lowest candidates by B3LYP-D4 in C-PCM water, in PySCF (18 atoms): 395 s on 8 vCPUs (AMD EPYC).", "vibrations by B3LYP-D4 in C-PCM water, in PySCF, 2 runs (16 to 18 atoms): 193 to 315 s each on 16 vCPUs (AMD EPYC, Intel Xeon).", "relaxation of the lowest candidates by B3LYP-D4 in C-PCM water, in PySCF, 4 runs (4 to 16 atoms): 17 to 259 s each on 4 vCPUs (AMD EPYC, Intel Xeon).", "vibrations by B3LYP-D4 in C-PCM water, in PySCF, 3 runs (4 to 13 atoms): 12 to 175 s each on 4 vCPUs (AMD EPYC).", "search by a learned potential (OrbMol-v2) plus a model of solvation, 2 runs (4 to 6 atoms): 14 to 18 s each on 4 vCPUs (AMD EPYC).", "def2-TZVPD single points in PySCF, in four functionals in SMD water, and in ωB97M-V also in C-PCM and a vacuum, 5 runs (4 to 18 atoms): 14 to 286 s each on 4 vCPUs (AMD EPYC)."]}